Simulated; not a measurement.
{"formula": "Ba2Ag5In3", "space_group": "Ibam", "property": "relaxed structure and formation energy", "method": {"name": "r²SCAN", "program": "dft", "known_error": "On alloys and other crystals with few anions or none in our tests, it missed measured formation enthalpies by 0.05 eV per atom and volumes by 1.5% on average. Its competing phases and elements may have used any of our builds. Put on one zero, their energies agreed within 0.13 meV per atom in nine of ten, but about one magnetic run in fifty ended in another state."}, "notes": ["A learned potential took the relaxation's first steps, and DFT finished it. No distortion of lower symmetry was looked for, except any that an order of spins or orbitals brings, so the crystal may be unstable against one.", "The hull is built from a list of measured and predicted phases of these elements, in the same method. Most of those were relaxed by a learned potential and then loosely by DFT, which in a few left the potential's cell as it was.", "In our tests the cohesive energies of 22 transition metals missed by 0.4 eV per atom on average, and a compound carries its elements' errors in proportion.", "The states at the Fermi level are averaged over about 0.1 eV.", "A label such as Ag1 counts that element's sites, in the structure's order.", "The formation energy is relative to bcc Ba, fcc Ag and tetragonal In.", "Our list of phases has no other structure of this formula, so none was compared."], "structure": {"cell": {"a": 11.395, "b": 13.644, "c": 6.783}, "sites": [["Ba", "8j", 0.2307, 0.1285, 0], ["Ag", "4a", 0, 0, 0.25], ["Ag", "8g", 0, 0.2862, 0.25], ["Ag", "8j", 0.1569, 0.3906, 0], ["In", "4b", 0.5, 0, 0.25], ["In", "8j", 0.0996, 0.8574, 0]], "relaxed_in": "r²SCAN", "before_relaxation": {"source": "a calculated one from the Alexandria database", "space_group": "Ibam", "cell": {"a": 11.517, "b": 14.023, "c": 6.707}, "sites": [["Ba", "8j", 0.2297, 0.1302, 0], ["Ag", "4a", 0, 0, 0.25], ["Ag", "8g", 0, 0.2888, 0.25], ["Ag", "8j", 0.1608, 0.3918, 0], ["In", "4b", 0.5, 0, 0.25], ["In", "8j", 0.097, 0.8563, 0]]}}, "values": {"formation_energy_eV_per_atom": -0.307, "energy_above_hull_meV_per_atom": 39, "cohesive_energy_eV_per_atom": 2.87, "band_gap_eV": 0.0, "states_at_fermi_level_per_eV_per_atom": 0.53, "unenhanced_sommerfeld_coefficient_mJ_per_K2_per_mol_of_atoms": 1.24, "density_g_per_cm3": 7.3, "volume_Å3_per_atom": 26.36, "magnetic_order": "none", "dimensions_of_bonding": 3, "is_polar": false, "nearest_neighbours_Å": {"Ag–In": 2.81, "Ba–Ag": 3.49}, "neighbours": {"Ba": "10 Ag at 3.49 to 3.80 Å and 7 In at 3.67 to 3.99 Å", "Ag1": "4 In at 2.82 Å, 2 Ag at 3.39 Å and 4 Ba at 3.59 Å", "Ag2": "3 In (2 at 2.83 and 1 at 2.92 Å), 4 Ag (2 at 2.85 and 2 at 3.39 Å) and 4 Ba (2 at 3.69 and 2 at 3.80 Å)", "Ag3": "3 In (1 at 2.81 and 2 at 2.88 Å), 2 Ag at 2.85 Å and 4 Ba (1 at 3.49, 2 at 3.63 and 1 at 3.67 Å)", "In1": "6 Ag (4 at 2.88 and 2 at 2.92 Å), 2 In at 3.39 Å and 4 Ba at 3.92 Å", "In2": "5 Ag (1 at 2.81, 2 at 2.82 and 2 at 2.83 Å) and 4 Ba (1 at 3.67, 2 at 3.71 and 1 at 3.77 Å)"}, "lowest_mixture_of_other_formulas": [{"formula": "BaAg5In", "space_group": "Pnma", "share_of_atoms": 0.7, "formation_energy_eV_per_atom": -0.213, "structure_is_from": "Alexandria"}, {"formula": "BaIn2", "space_group": "Imma", "share_of_atoms": 0.3, "formation_energy_eV_per_atom": -0.655, "structure_is_from": "the Materials Project"}], "energy_above_that_mixture_meV_per_atom": 39}, "notes_on_the_results": {"notes": ["The relaxed crystal is itself among the listed phases, one from Alexandria.", "No lower state came from starting with parallel spins."]}, "run_times": {"relaxation_and_ground_state": ["The learned potential PET-MAD, first guess at the structure, which DFT may not use (20 atoms): 12 s on 4 vCPUs (AMD EPYC).", "r²SCAN single point, 2 runs (20 atoms): 51 s (72 k-points, light settings) and 56 s (24 k-points, spin-polarised) on 4 vCPUs (Intel Xeon).", "r²SCAN single point, 3 runs (20 atoms): from 10 s to 27 s (both of those: 72 k-points, spin-polarised, light settings) on 16 vCPUs, summing to 64 s.", "r²SCAN relaxation (20 atoms, 96 k-points, 6 steps): 29 s on 16 vCPUs (Intel Xeon).", "r²SCAN single point with band energies (20 atoms, 96 k-points, bands at 101 k-points): 20 s on 16 vCPUs (AMD EPYC).", "Together these used 38 vCPU-minutes."]}}